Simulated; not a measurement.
{"formula": "PbInI2Cl", "space_group": "Cmcm", "property": "electric field gradients and quadrupole couplings", "method": {"name": "r²SCAN+rVV10", "program": "dft", "known_error": "In our tests on 74 crystals, 83 quadrupole couplings of various elements lay typically 10% from the measured ones, and within 25% four times in five, though small ones can be far off."}, "notes": ["The gradients are for atoms at rest. Vzz is the tensor's principal value of largest size. A coupling is the size of eQVzz/h, for the isotope's tabulated quadrupole moment Q (Stone, IAEA, INDC(NDS)-0833, 2021).", "Spin–orbit coupling is left out, which can move the gradients at and beside Pb, In and I. In our tests it moved some heavy elements' by next to nothing, and Bi's in Bi₂Se₃ by over half.", "We haven't compared a gradient at Pb with measurement, so the known error doesn't cover it.", "The remaining notes are on the crystal's structure and ground state.", "Without spin–orbit coupling, the gap in r²SCAN+rVV10 of a halide of Tl or Pb is typically about 10% too narrow.", "With spin–orbit coupling a gap in r²SCAN+rVV10 is usually too narrow, so it needn't be nearer the real one than the gap without."], "values": {"sites": {"Pb": {"Vzz_1e21_V_per_m2": 18.4, "asymmetry": 0.09}, "In": {"Vzz_1e21_V_per_m2": -1.76, "asymmetry": 0.41, "isotope": "115In", "quadrupole_coupling_size_MHz": 32.9, "highest_NQR_line_MHz": 5.4}, "I": {"Vzz_1e21_V_per_m2": -16.9, "asymmetry": 0.02, "isotope": "127I", "quadrupole_coupling_size_MHz": 282, "highest_NQR_line_MHz": 84.4}, "Cl": {"Vzz_1e21_V_per_m2": 4.55, "asymmetry": 0.44, "Vzz_axis": "along c", "isotope": "35Cl", "quadrupole_coupling_size_MHz": 8.99, "highest_NQR_line_MHz": 4.64}}}, "structure": {"cell": {"a": 4.586, "b": 14.895, "c": 10.758}, "sites": [["Pb", "4a", 0, 0, 0], ["In", "4c", 0, 0.2804, 0.25], ["I", "8f", 0, 0.3557, 0.5611], ["Cl", "4c", 0, 0.9242, 0.25]], "relaxed_in": "r²SCAN+rVV10", "starting_structure": "a calculated one from the Alexandria database"}, "ground_state": {"method": "r²SCAN+rVV10", "program": "dft", "energy_above_hull_meV_per_atom": 35, "magnetic_order": "none"}, "notes_on_the_results": {"notes": ["By Löwdin's projections, Cl's p orbital along the axis of Vzz holds 1.76 electrons, and the two across it 1.85 each on average. These counts move charge from anions to cations, so they compare only between sites with like neighbours, and to about 0.03 electron. In our tests an imbalance of under 0.2 electron followed the gradient poorly."]}, "run_times": {"this_property": ["r²SCAN+rVV10 single point with electric field gradients (10 atoms, 120 k-points): 30 s on 4 vCPUs (Intel Xeon).", "r²SCAN+rVV10 single point (10 atoms, 120 k-points): 39 s on 4 vCPUs (Intel Xeon).", "Together these used 4.6 vCPU-minutes."]}}